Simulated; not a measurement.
{"formula": "Pt5HgP", "space_group": "P4/mmm", "property": "Bader charges", "method": {"name": "r²SCAN, with Bader's analysis of the density", "program": "our DFT code", "known_error": "In our tests on over 100 crystals, our DFT code's and VASP's mean charges of an element differed by 0.01 e in the median, and by about 0.3 e at most, in perchlorates, where our DFT code's match a calculation with all the electrons."}, "notes": ["Sites are numbered by element in the order of the structure's list, and are given only where an element's atoms differ by 0.05 e or more.", "A Bader charge is not an oxidation state: in a salt it's usually smaller, and in an alloy it also counts how the atoms share the space.", "Our own script averages the atoms' charges, and gives any maximum of the density on a bond between two like atoms of a non-metal or metalloid to those atoms.", "Electrons between the atoms, as in an electride, count as an atom's unless the density has a maximum there.", "The values leave out spin–orbit coupling."], "values": {"mean_charges_e": {"Pt": -0.15, "Hg": 0.37, "P": 0.38}, "charges_of_unlike_sites_e": {"Pt1": -0.22, "Pt2": -0.13}, "mean_basin_volumes_Å3": {"Pt": 17.0, "Hg": 15.8, "P": 10.6}}, "structure": {"cell": {"a": 3.934, "c": 7.196}, "sites": [["Pt", "1a", 0, 0, 0], ["Pt", "4i", 0, 0.5, 0.3028], ["Hg", "1c", 0.5, 0.5, 0], ["P", "1b", 0, 0, 0.5]], "relaxed_in": "r²SCAN", "starting_structure": "a calculated one from the Materials Project"}, "ground_state": {"method": "r²SCAN", "program": "our DFT code", "energy_above_hull_meV_per_atom": 0, "magnetic_order": "none"}, "run_times": {"this_property": ["Our DFT code, r²SCAN single point with Bader charges (7 atoms, 810 k-points): 18 s on 4 vCPUs (AMD EPYC)."]}}